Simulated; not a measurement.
{"formula": "In3AsSe6", "space_group": "P-1", "property": "band gap", "method": {"name": "HSE06, without phonons or spin–orbit coupling, but for the values that name the coupling", "program": "dft", "known_error": "In our tests on 150 semiconductors to which it gave 1 to 4 eV, HSE06 missed the measured gap by 0.3 eV on average, and was up to about 1 eV too narrow in ionic ones."}, "notes": ["HSE06's band edges were sought on its k-mesh, at points where the ground state's bands lie at or near their edges, and where its own levels pointed to a narrower gap. So a place that symmetry doesn't fix is usually taken from those bands, and is only rough.", "Coordinates of k are in the reciprocal axes of the conventional cell."], "caution": "The crystal's structure or ground state is in some doubt; see the notes after the results.", "structure": {"cell": {"a": 4.043, "b": 11.41, "c": 12.851, "alpha": 108.5, "beta": 92.4, "gamma": 102.27}, "sites": [["In", "2i", 0.0411, 0.1721, 0.1185], ["In", "2i", 0.2369, 0.6769, 0.2775], ["In", "2i", 0.347, 0.6409, 0.6429], ["As", "2i", 0.1261, 0.0899, 0.7663], ["Se", "2i", 0.0459, 0.192, 0.3383], ["Se", "2i", 0.2651, 0.5461, 0.4054], ["Se", "2i", 0.2572, 0.9506, 0.0939], ["Se", "2i", 0.2898, 0.3358, 0.8579], ["Se", "2i", 0.2704, 0.9144, 0.3806], ["Se", "2i", 0.3694, 0.6657, 0.8599]], "relaxed_in": "r²SCAN+rVV10", "starting_structure": "a calculated one from the Alexandria database"}, "values": {"band_gap_eV": 1.41, "gap_type": "indirect", "valence_top_at": "near k = (0.24, −0.58, 0.15)", "conduction_bottom_at": "near k = (0, −0.13, 0.03)", "least_direct_gap_eV": 1.95, "least_direct_gap_at": "near k = (0, −0.13, 0.03)", "band_gap_with_spin_orbit_eV": 1.41}, "ground_state": {"method": "r²SCAN+rVV10", "program": "dft", "energy_above_hull_meV_per_atom": 35, "band_gap_eV": 1.04, "magnetic_order": "none"}, "notes_on_the_results": {"notes": ["Spin–orbit coupling doesn't change the gap in r²SCAN on this structure, and so is taken not to change HSE06's.", "The remaining notes are on the crystal's structure and ground state.", "The crystal's relaxation moved far from the starting structure.", "The crystal's strongest bonds, judged by their lengths, formed layers before its relaxation, and now form a three-dimensional network."]}, "run_times": {"this_property": ["HSE06 single point with band energies (20 atoms, 24 k-points, bands at 9 k-points): 63 s on 32 vCPUs (AMD EPYC).", "r²SCAN single point, 2 runs (20 atoms): 23 s (20 k-points) and 40 s (90 k-points) on 4 vCPUs.", "r²SCAN single point with band energies, 3 runs (20 atoms, 20 k-points): from 16 s (bands at 30 k-points) to 25 s (bands at 75 k-points) on 16 vCPUs, summing to 66 s.", "r²SCAN single point with band energies (20 atoms, 20 k-points, bands at 61 k-points): 1.9 min on 4 vCPUs (Intel Xeon Platinum 8488C).", "r²SCAN+SOC single point with band energies (20 atoms, 20 k-points, with a search for the band edges over many further k-points): 61 s on 16 vCPUs (AMD EPYC).", "Together these used 79 vCPU-minutes.", "Of these, the runs added for a study of the band edges with spin–orbit coupling (methods run: r²SCAN, r²SCAN+SOC) used 45 vCPU-minutes.", "A calculation may also rest on runs that weren't added for it."]}}